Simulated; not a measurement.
{"formula": "Fr2Tl3Cl5", "space_group": "C2/m", "property": "electric field gradients and quadrupole couplings", "method": {"name": "r²SCAN+rVV10", "program": "dft", "known_error": "In our tests on 74 crystals, 83 quadrupole couplings of various elements lay typically 10% from the measured ones, and within 25% four times in five, though small ones can be far off."}, "notes": ["The gradients are for atoms at rest. Vzz is the tensor's principal value of largest size. A coupling is the size of eQVzz/h, for the isotope's tabulated quadrupole moment Q (Stone, IAEA, INDC(NDS)-0833, 2021). A site's number counts its element's sites in the structure's order.", "Spin–orbit coupling is left out, which can move the gradients at and beside Tl. In our tests it moved some heavy elements' by next to nothing, and Bi's in Bi₂Se₃ by over half.", "The remaining notes are on the crystal's structure and ground state.", "Nearly all the compounds of Fr from which the hull is built are copies of like elements' compounds, so a missing competing phase is likelier than usual.", "Without spin–orbit coupling, the gap in r²SCAN+rVV10 of a halide of Tl or Pb is typically about 10% too narrow.", "With spin–orbit coupling a gap in r²SCAN+rVV10 is usually too narrow, so it needn't be nearer the real one than the gap without."], "structure": {"cell": {"a": 16.85, "b": 4.539, "c": 11.945, "beta": 126.36}, "sites": [["Fr", "4i", 0.1684, 0, 0.7665], ["Tl", "2a", 0, 0, 0], ["Tl", "4i", 0.3866, 0, 0.6291], ["Cl", "2d", 0, 0.5, 0.5], ["Cl", "4i", 0.2033, 0, 0.3052], ["Cl", "4i", 0.4082, 0, 0.0826]], "relaxed_in": "r²SCAN+rVV10", "starting_structure": "a guess, made by putting other elements into another crystal's structure, with its cell estimated from like compounds, by learned potentials and a fit to DFT's volumes"}, "values": {"sites": {"Fr": {"Vzz_1e21_V_per_m2": -2.9, "asymmetry": 0.7}, "Tl1": {"Vzz_1e21_V_per_m2": 1.31, "asymmetry": 0.51}, "Tl2": {"Vzz_1e21_V_per_m2": 7.92, "asymmetry": 0.59}, "Cl1": {"Vzz_1e21_V_per_m2": 2.87, "asymmetry": 0.46, "Vzz_axis": "towards a neighbouring Tl", "isotope": "35Cl", "quadrupole_coupling_size_MHz": 5.66, "highest_NQR_line_MHz": 2.93}, "Cl2": {"Vzz_1e21_V_per_m2": 0.29, "asymmetry": 0.2, "Vzz_axis": "towards a neighbouring Tl", "isotope": "35Cl", "quadrupole_coupling_size_MHz": 0.579, "highest_NQR_line_MHz": 0.291}, "Cl3": {"Vzz_1e21_V_per_m2": 0.83, "asymmetry": 0.5, "Vzz_axis": "at 33° to its shortest bond (to Tl)", "isotope": "35Cl", "quadrupole_coupling_size_MHz": 1.64, "highest_NQR_line_MHz": 0.856}}}, "ground_state": {"method": "r²SCAN+rVV10", "program": "dft", "energy_above_hull_meV_per_atom": 52, "magnetic_order": "none"}, "notes_on_the_results": {"notes": ["By Löwdin's projections, Cl1's p orbital along the axis of Vzz holds 1.80 electrons, and the two across it 1.93 each on average; Cl2's p orbital along the axis of Vzz holds 1.82 electrons, and the two across it 1.85 each on average; Cl3's p orbital along the axis of Vzz holds 1.86 electrons, and the two across it 1.87 each on average. These counts move charge from anions to cations, so they compare only between sites with like neighbours, and to about 0.03 electron. So small an imbalance says little about the gradient.", "We haven't compared a gradient at Fr, Tl1 and Tl2 with measurement, so the known error doesn't cover it."]}, "run_times": {"this_property": ["r²SCAN+rVV10 single point with electric field gradients (10 atoms, 120 k-points): 20 s on 16 vCPUs (Intel Xeon).", "r²SCAN+rVV10 single point (10 atoms, 120 k-points): 9 s on 16 vCPUs (AMD EPYC).", "Together these used 7.7 vCPU-minutes."]}}